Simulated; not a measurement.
{"material": "amorphous B₂Hf₂O₇ on SiGe₃", "family": "amorphous insulators on silicon, germanium and other cubic channels", "design": {"channel": "SiGe3", "host": "Hf", "guest": "B", "share": 0.5, "nitrogen": 0}, "what": "one cell of amorphous B₂Hf₂O₇", "formula": "Hf20B20O70", "method": "Quenched from the melt with the learned potential PET-MAD, which also gave the vibrations, and relaxed with its cell in r²SCAN (our DFT code). The gap with vibrations is from one snapshot, so its difference from the gap at rest is noisy. A gap is at Γ. It passes over one filled level for every 20 anions, and up to as many empty ones that are spread over fewer than ten atoms. The optical permittivity is from r²SCAN in VASP.", "check_against_measurements": {"summary": "This method failed its check, against internal photoemission from one group on 12 channels and photoemission from seven groups on silicon. Between channels, a change in the insulator's conduction edge over the channel's valence edge was 0.68 eV off (root mean square), where 0.5 was allowed and predicting no change gives 0.70. A change of insulator was 0.69 eV off for electrons, against 0.64, and 0.87 for holes, against 0.92. Without silica, both were about twice as far off as predicting no change. Against internal photoemission, the conduction edges of insulators other than silica lay 0.5 eV too low on silicon, on average, and 0.5 eV too high on germanium. Barriers for holes were 0.7 eV too high on average, and Al₂O₃'s and HfO₂'s on silicon 0.9 to 2.3 eV too high. Nine of the alloy channels weren't compared, SiGe among them. The channel's gap, which the barrier for electrons subtracts, is unchecked, as are the density, the permittivity and the bonds.", "properties": {}}, "caveats": ["By our own rule, a cell is partly crystallised if its cations' strongest Bragg peak is over half a perfect crystal's. Glassy ones have 0.15 to 0.4 of it, and some lie between.", "The hybrid's gaps of these glasses can miss those of real films by about 2 eV either way. Silica's is 9.9 eV against a measured 8.9 (Afanas'ev and Stesmans, 2000)."], "quench_ps": 14.1, "partly_crystallised": false, "density_g_cm3": 5.694, "optical_permittivity_zz": 3.015, "gap_ev": {"r2scan": 5.216, "hse06": 6.394, "dielectric_dependent_pbe0": 7.987, "dielectric_dependent_pbe0_with_vibrations": 7.64}, "cations": {"B": {"anions_around": 3.0, "median_bond_angstrom": 1.369}, "Hf": {"anions_around": 6.2, "median_bond_angstrom": 2.109}}, "largest_force_left_ev_angstrom": 0.035, "structure_from_learned_potential": {"lattice_angstrom": [[11.283, 0.0, 0.0], [0.0, 11.283, 0.0], [0.0, 0.0, 11.283]], "sites_fractional": [["O", 0.5922, 0.6014, 0.819], ["O", 0.7227, 0.6955, 0.0742], ["O", 0.7639, 0.4942, 0.1835], ["O", 0.5925, 0.0402, 0.9924], ["O", 0.3727, 0.0078, 0.5981], ["B", 0.6567, 0.0112, 0.8962], ["O", 0.9506, 0.7297, 0.0239], ["O", 0.1783, 0.912, 0.0617], ["O", 0.1476, 0.9415, 0.8008], ["Hf", 0.3487, 0.8251, 0.9952], ["O", 0.8118, 0.1146, 0.241], ["B", 0.7786, 0.9747, 0.4805], ["O", 0.4893, 0.7708, 0.098], ["O", 0.8227, 0.8198, 0.6721], ["B", 0.8434, 0.325, 0.4106], ["O", 0.2803, 0.7592, 0.6522], ["B", 0.8635, 0.1176, 0.3486], ["Hf", 0.6848, 0.7605, 0.758], ["B", 0.9246, 0.743, 0.9048], ["Hf", 0.2551, 0.6291, 0.5454], ["B", 0.7093, 0.7817, 0.3864], ["O", 0.9621, 0.2245, 0.7622], ["O", 0.7486, 0.309, 0.6602], ["B", 0.2067, 0.8181, 0.3378], ["O", 0.13, 0.3929, 0.2819], ["O", 0.6819, 0.226, 0.1238], ["O", 0.1457, 0.2022, 0.6485], ["O", 0.5786, 0.4796, 0.5939], ["O", 0.1228, 0.0144, 0.4974], ["O", 0.8692, 0.012, 0.4071], ["O", 0.8831, 0.4274, 0.4586], ["B", 0.483, 0.6321, 0.8706], ["O", 0.2709, 0.6935, 0.1087], ["O", 0.4233, 0.5745, 0.4779], ["O", 0.304, 0.8951, 0.3229], ["O", 0.3669, 0.4735, 0.2972], ["Hf", 0.2536, 0.2741, 0.9577], ["Hf", 0.6827, 0.4373, 0.7631], ["Hf", 0.1059, 0.7534, 0.1085], ["O", 0.5386, 0.0279, 0.2566], ["Hf", 0.2486, 0.3709, 0.6698], ["O", 0.5503, 0.4985, 0.124], ["O", 0.7393, 0.6615, 0.3878], ["O", 0.1125, 0.8504, 0.2657], ["O", 0.9658, 0.6686, 0.6266], ["Hf", 0.2652, 0.119, 0.5189], ["O", 0.9937, 0.8111, 0.8332], ["B", 0.0379, 0.1666, 0.6869], ["Hf", 0.6382, 0.6412, 0.2068], ["O", 0.1584, 0.3778, 0.8339], ["O", 0.9912, 0.4965, 0.007], ["O", 0.2894, 0.176, 0.1223], ["O", 0.2856, 0.4029, 0.0928], ["Hf", 0.4071, 0.8647, 0.6962], ["B", 0.465, 0.5157, 0.5813], ["O", 0.6377, 0.8094, 0.2931], ["Hf", 0.8003, 0.1477, 0.6929], ["Hf", 0.9863, 0.3838, 0.877], ["B", 0.0972, 0.4953, 0.2494], ["O", 0.2611, 0.1466, 0.3406], ["O", 0.0704, 0.599, 0.218], ["O", 0.3769, 0.5118, 0.6626], ["Hf", 0.7221, 0.5037, 0.4751], ["Hf", 0.47, 0.8709, 0.2459], ["O", 0.4445, 0.7486, 0.8535], ["Hf", 0.2998, 0.3065, 0.2557], ["O", 0.2237, 0.118, 0.8822], ["O", 0.6561, 0.897, 0.8557], ["O", 0.0721, 0.2597, 0.0078], ["Hf", 0.3808, 0.5512, 0.1158], ["B", 0.0086, 0.1901, 0.0838], ["O", 0.1811, 0.7597, 0.9138], ["O", 0.5763, 0.4977, 0.3536], ["B", 0.4541, 0.5503, 0.3521], ["O", 0.9545, 0.488, 0.7366], ["O", 0.5557, 0.7937, 0.643], ["O", 0.4447, 0.2444, 0.9756], ["B", 0.9277, 0.7856, 0.6279], ["B", 0.2398, 0.008, 0.8479], ["Hf", 0.497, 0.1221, 0.1129], ["B", 0.7941, 0.1818, 0.1427], ["B", 0.1127, 0.8349, 0.8493], ["B", 0.4649, 0.2915, 0.8656], ["O", 0.7801, 0.566, 0.6447], ["O", 0.1588, 0.4936, 0.5835], ["O", 0.7233, 0.3332, 0.3778], ["O", 0.3617, 0.3042, 0.8028], ["B", 0.905, 0.5729, 0.6714], ["O", 0.0036, 0.8628, 0.5723], ["O", 0.9038, 0.2204, 0.4024], ["Hf", 0.2093, 0.0266, 0.1959], ["O", 0.417, 0.5616, 0.9406], ["O", 0.4768, 0.2725, 0.2305], ["O", 0.8294, 0.6801, 0.8655], ["O", 0.3498, 0.9506, 0.8554], ["B", 0.0344, 0.9781, 0.5661], ["O", 0.7227, 0.094, 0.8345], ["O", 0.2102, 0.7196, 0.4033], ["O", 0.0564, 0.1119, 0.1612], ["O", 0.7907, 0.4332, 0.9045], ["Hf", 0.8295, 0.5621, 0.025], ["O", 0.5686, 0.3288, 0.8258], ["O", 0.8859, 0.2098, 0.0697], ["Hf", 0.6295, 0.3686, 0.2218], ["O", 0.4571, 0.6563, 0.2802], ["O", 0.3806, 0.9701, 0.1115], ["O", 0.3225, 0.2857, 0.5342], ["O", 0.7425, 0.86, 0.4673], ["O", 0.9781, 0.0657, 0.6415], ["O", 0.7357, 0.0476, 0.5649]]}, "structure_after_r2scan": {"lattice_angstrom": [[11.486, 0.113, -0.023], [0.113, 10.974, -0.019], [-0.023, -0.019, 11.351]], "sites_fractional": [["O", 0.5938, 0.5993, 0.825], ["O", 0.7229, 0.7021, 0.0854], ["O", 0.7658, 0.49, 0.1853], ["O", 0.5823, 0.0346, 0.9777], ["O", 0.3844, 0.0177, 0.6012], ["B", 0.6388, 0.0096, 0.8769], ["O", 0.945, 0.7408, 0.0252], ["O", 0.1738, 0.9138, 0.0595], ["O", 0.1382, 0.9479, 0.8065], ["Hf", 0.3379, 0.8172, 0.9883], ["O", 0.8213, 0.1072, 0.2279], ["B", 0.784, 0.9784, 0.4753], ["O", 0.4768, 0.7518, 0.0931], ["O", 0.8199, 0.8305, 0.674], ["B", 0.8455, 0.3203, 0.4085], ["O", 0.2942, 0.778, 0.6511], ["B", 0.8705, 0.1124, 0.3355], ["Hf", 0.6826, 0.7551, 0.7444], ["B", 0.9173, 0.7525, 0.9071], ["Hf", 0.2652, 0.6402, 0.5527], ["B", 0.7044, 0.7818, 0.3902], ["O", 0.9687, 0.2202, 0.7699], ["O", 0.7537, 0.3032, 0.669], ["B", 0.2099, 0.8165, 0.3366], ["O", 0.1379, 0.3974, 0.2892], ["O", 0.6919, 0.2252, 0.1143], ["O", 0.1479, 0.2053, 0.6514], ["O", 0.5786, 0.4724, 0.5985], ["O", 0.1335, 0.0056, 0.5046], ["O", 0.872, 0.0067, 0.3986], ["O", 0.8776, 0.4218, 0.4672], ["B", 0.4832, 0.6264, 0.8724], ["O", 0.2626, 0.6887, 0.107], ["O", 0.4275, 0.5739, 0.4808], ["O", 0.3069, 0.8914, 0.3196], ["O", 0.3728, 0.4729, 0.3006], ["Hf", 0.2553, 0.2827, 0.96], ["Hf", 0.6844, 0.4332, 0.7712], ["Hf", 0.1011, 0.7539, 0.1081], ["O", 0.5372, 0.0212, 0.2442], ["Hf", 0.2483, 0.3776, 0.6745], ["O", 0.5554, 0.4941, 0.1289], ["O", 0.736, 0.658, 0.3951], ["O", 0.117, 0.8527, 0.2655], ["O", 0.9548, 0.6677, 0.6291], ["Hf", 0.2679, 0.1207, 0.5203], ["O", 0.9871, 0.8159, 0.8336], ["B", 0.0431, 0.1678, 0.6891], ["Hf", 0.6435, 0.6348, 0.213], ["O", 0.1569, 0.3867, 0.8369], ["O", 0.9902, 0.5052, 0.0069], ["O", 0.2922, 0.1748, 0.1213], ["O", 0.2882, 0.408, 0.0979], ["Hf", 0.4276, 0.8727, 0.6999], ["B", 0.4679, 0.5153, 0.5851], ["O", 0.6324, 0.8082, 0.2979], ["Hf", 0.8104, 0.1393, 0.6984], ["Hf", 0.9884, 0.3849, 0.8804], ["B", 0.0978, 0.4999, 0.2562], ["O", 0.2636, 0.1457, 0.3413], ["O", 0.0609, 0.603, 0.2225], ["O", 0.3809, 0.5161, 0.6654], ["Hf", 0.716, 0.497, 0.4805], ["Hf", 0.4663, 0.8613, 0.24], ["O", 0.4367, 0.7413, 0.85], ["Hf", 0.3051, 0.3079, 0.2566], ["O", 0.2253, 0.1248, 0.8819], ["O", 0.6058, 0.9089, 0.8089], ["O", 0.0781, 0.2664, 0.0122], ["Hf", 0.3891, 0.5565, 0.1201], ["B", 0.0142, 0.1943, 0.0842], ["O", 0.1719, 0.7565, 0.9121], ["O", 0.5771, 0.4901, 0.358], ["B", 0.4581, 0.5479, 0.3571], ["O", 0.9437, 0.4834, 0.738], ["O", 0.5549, 0.7679, 0.6299], ["O", 0.4435, 0.2496, 0.9763], ["B", 0.9226, 0.7892, 0.6293], ["B", 0.234, 0.0101, 0.8478], ["Hf", 0.4886, 0.1142, 0.1039], ["B", 0.8026, 0.1799, 0.1323], ["B", 0.1043, 0.8376, 0.8504], ["B", 0.464, 0.2967, 0.8671], ["O", 0.7712, 0.5713, 0.6517], ["O", 0.1628, 0.512, 0.5984], ["O", 0.7267, 0.3257, 0.3771], ["O", 0.3619, 0.3132, 0.8056], ["B", 0.8958, 0.5725, 0.6743], ["O", 0.0007, 0.861, 0.5718], ["O", 0.9116, 0.2188, 0.3856], ["Hf", 0.2108, 0.0264, 0.1954], ["O", 0.4222, 0.5537, 0.9443], ["O", 0.4798, 0.2662, 0.2256], ["O", 0.8202, 0.6923, 0.871], ["O", 0.3403, 0.9471, 0.8532], ["B", 0.0403, 0.9757, 0.5665], ["O", 0.7282, 0.0781, 0.834], ["O", 0.2139, 0.7172, 0.404], ["O", 0.0604, 0.1178, 0.1656], ["O", 0.7916, 0.4343, 0.9108], ["Hf", 0.8292, 0.5668, 0.0294], ["O", 0.5684, 0.3252, 0.8272], ["O", 0.894, 0.2116, 0.0624], ["Hf", 0.6313, 0.3572, 0.2223], ["O", 0.4619, 0.6568, 0.2847], ["O", 0.3769, 0.9613, 0.1059], ["O", 0.3175, 0.2926, 0.5351], ["O", 0.7394, 0.8646, 0.4671], ["O", 0.984, 0.0689, 0.6365], ["O", 0.7476, 0.0579, 0.5589]]}, "run_times": ["r²SCAN and HSE06 on the channel's crystal in our DFT code (8 atoms): 227 s on 16 vCPUs (AMD EPYC).", "melt, quench and vibrations of the glass with PET-MAD, 6 runs (110 atoms): 899 to 1,088 s each on 4 vCPUs (Intel Xeon).", "r²SCAN relaxation of the glass in our DFT code, 6 runs (110 atoms): 247 to 1,365 s each on 16 vCPUs (AMD EPYC, Intel Xeon).", "levels of the glass in our DFT code, once with HSE06 and twice with dielectric-dependent PBE0, 6 runs (110 atoms): 320 to 625 s each on 16 vCPUs (AMD EPYC, Intel Xeon).", "melt and quench of the insulator on the channel with PET-MAD, 10 runs (236 atoms): 1,027 to 1,796 s each on 16 vCPUs (AMD EPYC).", "r²SCAN relaxation of the stack in our DFT code, 10 runs (236 atoms): 247 to 826 s each on 16 vCPUs (AMD EPYC, Intel Xeon)."]}